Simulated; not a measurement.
{"formula": "Zr10Ir3Pt3", "space_group": "P-62m", "property": "plasma frequency and Fermi velocity", "method": {"name": "r²SCAN", "program": "The DFT code and BoltzTraP2 26.3.1", "known_error": "In our tests on 28 metals, its plasma frequencies missed the measured ones by 13% in the median and were mostly too high, most of all in the magnets Fe and FeSn, at 1.7 and 2.6 times the measured."}, "notes": ["BoltzTraP2 interpolated the bands from 390 irreducible k-points. The sums over the Fermi surface are at 300 K, without spin–orbit coupling. The plasma frequency is Drude's, unscreened. All electrons are taken to have one mean free path λ, which isn't calculated. Correlations that make electrons heavier are left out."], "structure": {"cell": {"a": 8.156, "c": 5.441}, "sites": [["Zr", "3f", 0.2431, 0, 0], ["Zr", "3g", 0.7549, 0, 0.5], ["Zr", "4h", "1/3", "2/3", 0.2466], ["Ir", "3f", 0.6049, 0, 0], ["Pt", "3g", 0.3979, 0, 0.5]], "relaxed_in": "r²SCAN", "starting_structure": "a calculated one from the Materials Project"}, "values": {"plasma_frequency_eV": 2.86, "rms_fermi_velocity_1e5_m_per_s": 2.56, "resistivity_times_mean_free_path_1e-16_ohm_m2": 16.8, "lowest_plasma_frequency_eV": 2.15, "highest_plasma_frequency_eV": 3.92, "resistivity_times_mean_free_path_along_best_axis_1e-16_ohm_m2": 9.76, "resistivity_times_mean_free_path_along_worst_axis_1e-16_ohm_m2": 26.4}, "ground_state": {"method": "r²SCAN", "program": "dft", "energy_above_hull_meV_per_atom": 29, "magnetic_order": "none"}, "notes_on_the_results": {"notes": ["The plasma frequency is 2.15 eV in the ab plane and 3.92 along c, with a root mean square of 2.86. On their own k-mesh, these sums have 0.94 states per eV and atom at the Fermi level.", "The resistivity times λ is 26.4 × 10⁻¹⁶ Ω m² in the ab plane and 9.76 along c, with a harmonic mean of 16.8."]}, "run_times": {"this_property": ["r²SCAN single point with band energies, 7 runs (16 atoms, 175 k-points): from 13 s (bands at 35 k-points) to 92 s (bands at 320 k-points) on 16 vCPUs, summing to 5.9 min.", "BoltzTraP2, band interpolation and Boltzmann transport, 4 runs (16 atoms): from 4 s (12 bands, 35 irreducible k-points) to 5 s (13 bands, 390 irreducible k-points) on 4 vCPUs (AMD EPYC), summing to 18 s.", "Together these used 95 vCPU-minutes."]}}